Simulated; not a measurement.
{"formula": "Rb3ScNp2Te6", "space_group": "C2/m", "property": "a calculation that gave no result", "of": {"calculation": "an absorption spectrum", "settings": {"gap": "HSE06", "wavelength": 589, "thickness": 500}}, "method": {"name": "an absorption spectrum, for the crystal as relaxed in r²SCAN+rVV10", "program": "dft"}, "notes": ["The remaining notes are on the crystal's structure and ground state.", "A partly filled 5f shell has several states in r²SCAN, and a calculation can end in one that is up to 0.1 eV per atom above the lowest, with another gap and another ranking of the magnetic orders.", "The ground state's moments on neptunium are the spins alone, without the orbital moments that spin–orbit coupling brings. The real moments on neptunium, and their order, may be quite different, or they may vanish.", "With moments on an open 5f shell, the gap in r²SCAN+rVV10 was typically one to two thirds of HSE06's in our tests, both without spin–orbit coupling, which may narrow them.", "r²SCAN+rVV10 can choose the wrong magnetic order, or give one to a crystal that really has none."], "caution": "The crystal's structure or ground state is in some doubt; see the notes after the results.", "structure": {"cell": {"a": 7.803, "b": 13.556, "c": 8.818, "beta": 107.35}, "sites": [["Rb", "2a", 0, 0, 0], ["Rb", "4g", 0, 0.3279, 0], ["Sc", "2d", 0, 0.5, 0.5], ["Np", "4h", 0, 0.1656, 0.5], ["Te", "4i", 0.2512, 0, 0.7028], ["Te", "8j", 0.2245, 0.3419, 0.7003]], "relaxed_in": "r²SCAN+rVV10", "starting_structure": "a calculated one from the Alexandria database"}, "ground_state": {"method": "r²SCAN+rVV10", "program": "dft", "energy_above_hull_meV_per_atom": 11, "magnetic_order": "ferromagnetic", "kind_of_order_is_decided_in_this_method": false}, "notes_on_the_results": {"notes": ["The electrons did not reach self-consistency.", "The remaining notes are on the crystal's structure and ground state.", "The magnetic order is undecided, since the states that were compared may fill their orbitals differently.", "The gap depends on the magnetic order: on the k-points of the final runs in r²SCAN+rVV10, an order with opposed spins at +2.3 meV per Np has a gap about 0.3 eV wider than the given order's."]}, "run_times": {"this_calculation": ["r²SCAN+rVV10 single point with independent-particle optics, with its SCF unconverged (12 atoms, 144 k-points, 105 empty bands, spin-polarised): 13 min on 16 vCPUs (Intel Xeon)."]}}